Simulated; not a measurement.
{"material": "Al0.75Sc0.25N with Zn on 2.08% of the cation sites and O on 2.08% of the anion sites, stress-free", "wanted": "its permittivity, stiffness and piezoelectric constants", "series": ["Wurtzites with 1 Zn on cation sites and 1 O on anion sites, in a cell of 48 formula units, stress-free: the host changes", "Al0.75Sc0.25N with 1 X on cation sites and 1 O on anion sites, in a cell of 48 formula units, stress-free: the element X changes", "Al0.75Sc0.25N with n Zn on cation sites and n O on anion sites, in a cell of 48 formula units, stress-free: the number n changes"], "method": "Plane-wave PAW DFT in our DFT code, at 0 K, in a neutral periodic cell of 48 formula units, Al35Sc12ZnN47O, with a smooth cutoff centred at 570 eV (510 in HSE06). Structures were searched with the learned potential PET-MAD, and relaxed on the forces of r²SCAN+rVV10. The cations are in one fixed quasi-random arrangement. Vacancies and guest anions are on the lowest sites that a search of the stress-free phase found. The cell's a and c are relaxed, and it keeps its hexagonal shape. Values in r²SCAN, PBEsol, LDA and HSE06 are each relaxed again in that functional, on its own lattice. Gaps are between the last filled and the first empty level on four k-points that include Γ, after a search for lower electronic states. Optical permittivities and Born charges are by perturbation theory, on k-points that our DFT code refines. The ions' harmonic response, the stiffness and the Berry phases are by finite differences on the k-point (¼, ¼, ¼), and in HSE06 on those four points.", "definitions": "Permittivities are relative and at fixed strain, stiffnesses are at fixed field, and piezoelectric constants are the proper ones. All are those of one domain, with no part from moving walls, hopping defects or a change of phase. Axis 3 is c, from a cation to the anion that it bonds along c, and the tensors are averaged about it. d33f = e33/C33 and e31f = e31 − e33·C13/C33 are a clamped film's, kt² = e33²/(e33² + ε₀·ε33·C33), and the sound speed is the longitudinal one at open circuit. The effective polar frequency is that at which one vibration with all the Born charges' strength would give the ions' part of the permittivity. The shifts are means along axis 3, for a field or a strain along it, and linearity is tested only there. Coordinations are Hoppe's effective ones.", "known_errors": ["Mean errors of r²SCAN+rVV10 against measurements at room temperature, with marks that were set beforehand: undoped wurtzites' stiffness, 5% on 15 values (mark 10%); undoped wurtzites' piezoelectric constants, 17% on 6 values (mark 20%); undoped wurtzites' static permittivity, 8% on 5 values (mark 15%); AlScN's stiffness, 5% on 14 values (mark 10%) and 8% on 6 changes with doping (mark 50%); AlScN's piezoelectric constants e, 10% on 11 values (mark 20%) and 22% on 2 changes with doping (mark 50%); AlScN's piezoelectric constants d, 13% on 7 values (mark 30%); d33 in wurtzite alloys other than AlScN, 57% on 4 values (mark 30%), which misses; their gain in d33, 37% on 6 changes with doping (mark 50%); AlN alloys' coupling, 36% on 7 values (mark 30%) and 65% on 2 changes with doping (mark 50%), which misses; AlN alloys' sound speed, 6% on 5 values (mark 7%) and 20% on 3 changes with doping (mark 50%); AlN alloys' static permittivity, 19% on 8 values (mark 20%); wurtzites' optical permittivity, 12% on 11 values (mark 10%) and 37% on 5 changes with doping (mark 50%), which misses.", "For AlN and its alloys alone, the sizes were off by these amounts: static permittivity −35 to +15% (9 values); constants e −13 to +24% (14 values); constants d −22 to +28% (9 values); coupling −4 to +94% (7 values); stiffness −16 to +14% (19 values); optical permittivity −6 to −3% (3 values).", "Most alloys' measured values are films' or resonators', and laboratories differ by up to about half, so that error may not all be the method's. Strained films, GaN's piezoelectric constants and hosts other than AlN, GaN and ZnO weren't checked against measurements.", "Against denser k-meshes, in three alloys, the semilocal permittivities, stiffnesses and e33 moved by 0.2% at most, and the shears' e by under 2%.", "In 8 polar cells VASP, along our DFT code's patterns of shifts, differed on average by 12.6% in the ions' part of ε33, 1.2% in e33 and 0.3% in C33.", "In 12 nitride alloys, the standard deviation between two or three quasi-random arrangements was 0 to 8% in e33, 1 to 12% in d33f and 0 to 5% in ε33."], "phases": {"wurtzite": {"static_permittivity_33": {"r²SCAN+rVV10": 11.94, "r²SCAN": 11.95, "PBEsol": 12.75, "LDA": 12.53, "HSE06": 11.84}, "static_permittivity_11": {"r²SCAN+rVV10": 9.12, "r²SCAN": 9.16, "PBEsol": 9.67, "LDA": 9.47, "HSE06": 8.96}, "optical_permittivity_33": {"r²SCAN+rVV10": 4.99, "r²SCAN": 4.97, "PBEsol": 5.46, "LDA": 5.39, "HSE06": 4.78}, "optical_permittivity_11": {"r²SCAN+rVV10": 4.8, "r²SCAN": 4.78, "PBEsol": 5.21, "LDA": 5.15, "HSE06": 4.6}, "e33_C_per_m2": {"r²SCAN+rVV10": 2.24, "r²SCAN": 2.16, "PBEsol": 2.34, "LDA": 2.47, "HSE06": 2.26}, "e31_C_per_m2": {"r²SCAN+rVV10": -0.72, "r²SCAN": -0.69, "PBEsol": -0.74, "LDA": -0.77, "HSE06": -0.71}, "e15_C_per_m2": {"r²SCAN+rVV10": -0.29, "r²SCAN": -0.27, "PBEsol": -0.3, "LDA": -0.31, "HSE06": -0.28}, "d33_pm_per_V": {"r²SCAN+rVV10": 14.9, "r²SCAN": 13.9, "PBEsol": 18.1, "LDA": 19.2, "HSE06": 15.1}, "d31_pm_per_V": {"r²SCAN+rVV10": -5.6, "r²SCAN": -5.2, "PBEsol": -6.8, "LDA": -7.1, "HSE06": -5.6}, "d15_pm_per_V": {"r²SCAN+rVV10": -2.8, "r²SCAN": -2.7, "PBEsol": -3.1, "LDA": -3.1, "HSE06": -2.7}, "d33f_pm_per_V": {"r²SCAN+rVV10": 9.03, "r²SCAN": 8.63, "PBEsol": 10.44, "LDA": 10.75, "HSE06": 9.18}, "e31f_C_per_m2": {"r²SCAN+rVV10": -1.89, "r²SCAN": -1.78, "PBEsol": -2.07, "LDA": -2.23, "HSE06": -1.9}, "thickness_coupling_kt2_percent": {"r²SCAN+rVV10": 16.1, "r²SCAN": 15.0, "PBEsol": 17.8, "LDA": 19.3, "HSE06": 16.5}, "C33_GPa": {"r²SCAN+rVV10": 248, "r²SCAN": 250, "PBEsol": 225, "LDA": 230, "HSE06": 246}, "C11_GPa": {"r²SCAN+rVV10": 326, "r²SCAN": 325, "PBEsol": 307, "LDA": 321, "HSE06": 328}, "C12_GPa": {"r²SCAN+rVV10": 147, "r²SCAN": 143, "PBEsol": 143, "LDA": 153, "HSE06": 145}, "C13_GPa": {"r²SCAN+rVV10": 130, "r²SCAN": 127, "PBEsol": 127, "LDA": 136, "HSE06": 129}, "C44_GPa": {"r²SCAN+rVV10": 103, "r²SCAN": 103, "PBEsol": 95, "LDA": 100, "HSE06": 105}, "sound_speed_along_c_km_per_s": {"r²SCAN+rVV10": 9.3, "r²SCAN": 9.3, "PBEsol": 8.95, "LDA": 9.03, "HSE06": 9.29}, "gap_eV": {"r²SCAN+rVV10": 3.75, "r²SCAN": 3.78, "PBEsol": 3.3, "LDA": 3.26, "HSE06": 4.72}, "lattice_constants_A": {"r²SCAN+rVV10": [3.219, 5.013], "r²SCAN": [3.222, 5.026], "PBEsol": [3.225, 5.006], "LDA": [3.2, 4.958], "HSE06": [3.221, 5.011]}, "what_explains_them_in_r²SCAN+rVV10": {"c_over_a": 1.557, "mean_u": 0.3898, "least_and_most_buckling_of_a_column_A": [0.35, 0.64], "volume_per_cation_site_A3": 22.49, "density_g_per_cm3": 3.421, "by_element": {"Al": {"coordination": 4.0, "bond_A": 1.9, "bader_charge_e": 2.5, "born_charge_11_33_e": [2.61, 2.73], "shift_against_N_pm_per_MV_per_cm": 0.25, "shift_against_N_pm_per_percent_of_strain": 0.99}, "Sc": {"coordination": 4.0, "bond_A": 2.071, "bader_charge_e": 1.89, "born_charge_11_33_e": [3.02, 3.24], "shift_against_N_pm_per_MV_per_cm": 0.45, "shift_against_N_pm_per_percent_of_strain": 2.44}, "Zn": {"coordination": 3.8, "bond_A": 2.016, "bader_charge_e": 1.08, "born_charge_11_33_e": [1.77, 1.96], "shift_against_N_pm_per_MV_per_cm": 0.27, "shift_against_N_pm_per_percent_of_strain": 1.26}, "N": {"coordination": 3.8, "bond_A": 1.93, "bader_charge_e": -2.33, "born_charge_11_33_e": [-2.7, -2.85]}, "O": {"coordination": 3.3, "bond_A": 1.955, "bader_charge_e": -1.52, "born_charge_11_33_e": [-2.41, -2.56], "shift_against_N_pm_per_MV_per_cm": 0.23, "shift_against_N_pm_per_percent_of_strain": 1.66}}, "largest_shear_stress_that_the_held_shape_leaves_GPa": 0.5, "vacancies'_and_guest_anions'_sites": [{"what": "O", "bonded_sites": ["Al", "Sc", "Sc", "Zn"], "nearest_dopant_A": 1.9}], "effective_polar_frequency_11_33_per_cm": [619, 514], "ions'_part_of_the_permittivity_33": {"linear": 6.94, "between fields of ±1 MV/cm": 6.93}, "with_the_ions_clamped": {"e33_C_per_m2": -0.5, "C33_GPa": 389}, "ions'_part_of_e33_C_per_m2": {"linear": 2.75, "between strains of ±0.5%": 2.75}}}}, "changes": {"from": "AlN with Sc on 25% of the cation sites, stress-free", "the wurtzite phase's static permittivity along c": {"r²SCAN+rVV10": -0.03, "r²SCAN": -0.03, "PBEsol": -0.05, "LDA": -0.05, "HSE06": -0.02, "methods_agree_on_the_sign": "too close to tell"}, "the wurtzite phase's e33, in C/m²": {"r²SCAN+rVV10": -0.01, "r²SCAN": -0.01, "PBEsol": -0.02, "LDA": -0.02, "HSE06": -0.01, "methods_agree_on_the_sign": "too close to tell"}, "the wurtzite phase's d33 with its plane clamped, in pm/V": {"r²SCAN+rVV10": -0.03, "r²SCAN": -0.03, "PBEsol": -0.11, "LDA": -0.09, "HSE06": -0.02, "methods_agree_on_the_sign": "too close to tell"}, "the wurtzite phase's thickness coupling kt², in %": {"r²SCAN+rVV10": 0.0, "r²SCAN": 0.0, "PBEsol": -0.2, "LDA": -0.2, "HSE06": -0.1, "methods_agree_on_the_sign": "too close to tell"}, "the wurtzite phase's C33, in GPa": {"r²SCAN+rVV10": 0, "r²SCAN": -1, "PBEsol": 1, "LDA": 0, "HSE06": 0, "methods_agree_on_the_sign": "too close to tell"}}, "r²SCAN+rVV10_structure_of_the_wurtzite_phase": {"cell_A": [[9.656, 0.0, 0.0], [0.0, 11.15, 0.0], [0.0, 0.0, 10.026]], "fractional_positions": {"Al": "0.9980 0.0052 0.0000; 0.1618 0.2516 0.0020; 0.9994 0.1642 0.2510; 0.1631 0.4109 0.2487; 0.9936 0.0014 0.5022; 0.1545 0.2532 0.5006; 0.9952 0.1688 0.7514; 0.1584 0.4152 0.7526; 0.0000 0.4977 0.9963; 0.1569 0.9251 0.2584; 0.9960 0.4982 0.5063; 0.1559 0.7525 0.5093; 0.9899 0.6635 0.7460; 0.1588 0.9202 0.7485; 0.3312 0.1733 0.2618; 0.5059 0.4104 0.2577; 0.5102 0.2486 0.4989; 0.3322 0.4949 0.0077; 0.5021 0.7481 0.9989; 0.5074 0.9209 0.2583; 0.5102 0.7508 0.5044; 0.5052 0.9127 0.7459; 0.8367 0.2485 0.9996; 0.6706 0.1619 0.2576; 0.6751 0.9981 0.5042; 0.8351 0.2498 0.5034; 0.6761 0.1644 0.7467; 0.8375 0.4157 0.7532; 0.6671 0.5019 0.9974; 0.8356 0.7495 0.9978; 0.8371 0.9197 0.2534; 0.6782 0.5021 0.5052; 0.8349 0.7508 0.5043; 0.6761 0.6704 0.7532; 0.8398 0.9158 0.7485", "Sc": "0.1506 0.7512 0.9901; 0.3314 0.9998 0.0053; 0.5040 0.2541 0.0017; 0.3332 0.9949 0.4849; 0.3287 0.1654 0.7358; 0.5053 0.4185 0.7390; 0.3287 0.6722 0.2416; 0.3279 0.4972 0.4849; 0.3328 0.6681 0.7461; 0.6734 0.9954 0.9931; 0.8388 0.4139 0.2431; 0.6707 0.6711 0.2424", "Zn": "0.9888 0.6624 0.2606", "N": "0.9999 0.0032 0.1915; 0.1645 0.2464 0.1941; 0.9967 0.1640 0.4413; 0.1459 0.4107 0.4359; 0.9981 0.0056 0.6911; 0.1472 0.2565 0.6885; 0.9994 0.1689 0.9424; 0.1665 0.4156 0.9439; 0.0169 0.5010 0.1814; 0.9985 0.6634 0.4599; 0.1455 0.9106 0.4432; 0.9986 0.4987 0.6966; 0.1489 0.7561 0.7023; 0.9817 0.6549 0.9336; 0.1545 0.9269 0.9364; 0.3319 0.0032 0.2254; 0.5027 0.2448 0.2119; 0.3305 0.1835 0.4543; 0.5195 0.4133 0.4500; 0.3328 0.9826 0.6943; 0.5161 0.2408 0.6877; 0.3233 0.1741 0.9439; 0.4994 0.4301 0.9450; 0.3357 0.4844 0.2055; 0.4978 0.7667 0.1864; 0.3316 0.6851 0.4549; 0.5204 0.9108 0.4453; 0.3174 0.4929 0.6890; 0.5171 0.7509 0.6923; 0.3365 0.6602 0.9634; 0.4986 0.9046 0.9333; 0.6691 0.0008 0.2022; 0.8337 0.2348 0.1891; 0.6733 0.1627 0.4474; 0.8352 0.4146 0.4517; 0.6727 0.9982 0.6972; 0.8348 0.2513 0.6932; 0.6799 0.1710 0.9339; 0.8331 0.4140 0.9475; 0.6563 0.4936 0.1852; 0.8418 0.7648 0.1838; 0.6717 0.6653 0.4501; 0.8353 0.9153 0.4448; 0.6860 0.5095 0.6948; 0.8339 0.7539 0.6933; 0.6687 0.6681 0.9475; 0.8509 0.9096 0.9361", "O": "0.1629 0.7738 0.1931"}}, "run_times": ["one phase's search with PET-MAD, and its r²SCAN+rVV10 relaxations in our DFT code, 2 runs (96 atoms): 357 to 744 s each on 8 vCPUs (AMD EPYC).", "r²SCAN+rVV10 relaxations and responses to fields and strains, for 1 phase, in our DFT code (96 atoms): 714 s on 16 vCPUs (AMD EPYC).", "the phases relaxed again in r²SCAN, in our DFT code, with steps from PET-MAD (96 atoms): 38 s on 8 vCPUs (AMD EPYC).", "r²SCAN relaxations and responses to fields and strains, for 1 phase, in our DFT code (96 atoms): 1,125 s on 16 vCPUs (Intel Xeon).", "the phases relaxed again in PBEsol, in our DFT code, with steps from PET-MAD (96 atoms): 31 s on 8 vCPUs (AMD EPYC).", "PBEsol relaxations and responses to fields and strains, for 1 phase, in our DFT code (96 atoms): 2,661 s on 16 vCPUs (Intel Xeon).", "the phases relaxed again in LDA, in our DFT code, with steps from PET-MAD (96 atoms): 31 s on 8 vCPUs (AMD EPYC).", "LDA relaxations and responses to fields and strains, for 1 phase, in our DFT code (96 atoms): 1,087 s on 16 vCPUs (Intel Xeon).", "HSE06 relaxations and responses to fields and strains, for 1 phase, in our DFT code (96 atoms): 3,208 s on 16 vCPUs (AMD EPYC)."]}